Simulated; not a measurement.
{"formula": "C7H16N2O9", "space_group": "P2_12_12", "property": "electric field gradients and quadrupole couplings", "method": {"name": "r²SCAN+rVV10", "program": "dft", "known_error": "In our tests on 74 crystals, 83 quadrupole couplings of various elements lay typically 10% from the measured ones, and within 25% four times in five, though small ones can be far off."}, "notes": ["The gradients are for atoms at rest. Vzz is the tensor's principal value of largest size. A coupling is the size of eQVzz/h, for the isotope's tabulated quadrupole moment Q (Stone, IAEA, INDC(NDS)-0833, 2021). A site's number counts its element's sites in the structure's order.", "Our tests had no ²H, and no ¹⁴N in a molecule. Where water or a CH₃, NH₃ or NH₄ group turns, a measured coupling is an average, and can be far smaller.", "The remaining notes are on the crystal's structure and ground state.", "In a crystal of molecules, the gap in r²SCAN+rVV10 was typically 35 to 45% narrower than by G₀W₀ in our tests."], "caution": "Some of these results are doubtful; see the notes after them.", "values": {"sites": {"C1": {"Vzz_1e21_V_per_m2": -0.85, "asymmetry": 0.47}, "C2": {"Vzz_1e21_V_per_m2": 3.68, "asymmetry": 0.29}, "C3": {"Vzz_1e21_V_per_m2": 3.64, "asymmetry": 0.19}, "C4": {"Vzz_1e21_V_per_m2": 3.67, "asymmetry": 0.71}, "H1": {"Vzz_1e21_V_per_m2": 3.21, "asymmetry": 0.12, "isotope": "2H", "quadrupole_coupling_size_MHz": 0.222, "highest_NQR_line_MHz": 0.173}, "H2": {"Vzz_1e21_V_per_m2": 2.71, "asymmetry": 0.07, "isotope": "2H", "quadrupole_coupling_size_MHz": 0.187, "highest_NQR_line_MHz": 0.144}, "H3": {"Vzz_1e21_V_per_m2": 2.65, "asymmetry": 0.04, "isotope": "2H", "quadrupole_coupling_size_MHz": 0.183, "highest_NQR_line_MHz": 0.139}, "H4": {"Vzz_1e21_V_per_m2": 2.7, "asymmetry": 0.04, "isotope": "2H", "quadrupole_coupling_size_MHz": 0.187, "highest_NQR_line_MHz": 0.142}, "H5": {"Vzz_1e21_V_per_m2": 2.45, "asymmetry": 0.05, "isotope": "2H", "quadrupole_coupling_size_MHz": 0.169, "highest_NQR_line_MHz": 0.129}, "H6": {"Vzz_1e21_V_per_m2": 1.74, "asymmetry": 0.18, "isotope": "2H", "quadrupole_coupling_size_MHz": 0.12, "highest_NQR_line_MHz": 0.096}, "H7": {"Vzz_1e21_V_per_m2": 2.69, "asymmetry": 0.09, "isotope": "2H", "quadrupole_coupling_size_MHz": 0.186, "highest_NQR_line_MHz": 0.144}, "H8": {"Vzz_1e21_V_per_m2": 2.64, "asymmetry": 0.07, "isotope": "2H", "quadrupole_coupling_size_MHz": 0.182, "highest_NQR_line_MHz": 0.14}, "O1": {"Vzz_1e21_V_per_m2": -11.9, "asymmetry": 0.91, "isotope": "17O", "quadrupole_coupling_size_MHz": 7.34, "highest_NQR_line_MHz": 1.97}, "O2": {"Vzz_1e21_V_per_m2": -12.7, "asymmetry": 0.49, "isotope": "17O", "quadrupole_coupling_size_MHz": 7.88, "highest_NQR_line_MHz": 2.27}, "O3": {"Vzz_1e21_V_per_m2": 11.7, "asymmetry": 0.07, "isotope": "17O", "quadrupole_coupling_size_MHz": 7.26, "highest_NQR_line_MHz": 2.18}, "O4": {"Vzz_1e21_V_per_m2": -11.3, "asymmetry": 0.63, "isotope": "17O", "quadrupole_coupling_size_MHz": 7.01, "highest_NQR_line_MHz": 1.97}, "O5": {"Vzz_1e21_V_per_m2": -15.3, "asymmetry": 0.04, "isotope": "17O", "quadrupole_coupling_size_MHz": 9.44, "highest_NQR_line_MHz": 2.83}, "N": {"Vzz_1e21_V_per_m2": 2.43, "asymmetry": 0.24, "Vzz_axis": "towards a neighbouring C", "isotope": "14N", "quadrupole_coupling_size_MHz": 1.2, "highest_NQR_line_MHz": 0.973}}}, "structure": {"cell": {"a": 6.253, "b": 16.39, "c": 5.609}, "sites": [["C", "2a", 0, 0, 0.1056], ["C", "4c", 0.1398, 0.9476, 0.9462], ["C", "4c", 0.1712, 0.6885, 0.2834], ["C", "4c", 0.1923, 0.7259, 0.5353], ["H", "4c", 0.0599, 0.5428, 0.4712], ["H", "4c", 0.0459, 0.9035, 0.8458], ["H", "4c", 0.0991, 0.0388, 0.2199], ["H", "4c", 0.0689, 0.3891, 0.0255], ["H", "4c", 0.1385, 0.437, 0.7753], ["H", "4c", 0.1955, 0.7005, 0.8703], ["H", "4c", 0.225, 0.9861, 0.8194], ["H", "4c", 0.2462, 0.847, 0.1494], ["O", "2b", 0, 0.5, 0.5748], ["O", "4c", 0.1343, 0.6139, 0.2612], ["O", "4c", 0.1895, 0.6716, 0.7063], ["O", "4c", 0.1916, 0.7385, 0.1148], ["O", "4c", 0.2085, 0.7994, 0.5627], ["N", "4c", 0.1968, 0.402, 0.9152]], "relaxed_in": "r²SCAN+rVV10", "starting_structure": "a measured one from the Crystallography Open Database"}, "ground_state": {"method": "r²SCAN+rVV10", "program": "dft", "energy_above_hull_meV_per_atom": 110, "magnetic_order": "none"}, "notes_on_the_results": {"notes": ["By Löwdin's projections, N's p orbital along the axis of Vzz holds 1.27 electrons, and the two across it 1.42 each on average. These counts move charge from anions to cations, so they compare only between sites with like neighbours, and to about 0.03 electron. In our tests an imbalance of under 0.2 electron followed the gradient poorly.", "Where the asymmetry is near 1, Vzz's sign and axis say little.", "The remaining notes are on the crystal's structure and ground state.", "Its volume ends 7% smaller and its cell's a ends 8% shorter than in the measured structure from which it began. The calculation leaves out thermal and zero-point expansion."]}, "run_times": {"this_property": ["r²SCAN+rVV10 single point with electric field gradients (68 atoms, 72 k-points): 26 s on 16 vCPUs (AMD EPYC).", "r²SCAN+rVV10 single point (68 atoms, 72 k-points): 35 s on 16 vCPUs (AMD EPYC).", "Together these used 16 vCPU-minutes."]}}